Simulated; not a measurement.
{"material": "amorphous Hf₂Tb₂O₇ on monolayer MoS₂", "family": "amorphous insulators on monolayer channels", "design": {"channel": "MoS2", "host": "Hf", "guest": "Tb", "share": 0.5, "nitrogen": 0}, "what": "one periodic stack of amorphous Hf₂Tb₂O₇ and monolayer MoS₂, with two interfaces", "formula": "Hf20Mo12Tb20H8O74S24", "method": "A stack is periodic, with one perfect trigonal prismatic sheet of 12 formula units between the two faces of a film of the insulator. The film was melted and quenched alone by the learned potential PET-MAD, with every mass set to 25 u, and four hydrogens on each face, which extra anions balance (two H₂O in an oxide). Restraints kept it within 21 Å, the anions apart, and each hydrogen on an anion near its face. That potential, with D3's dispersion, laid the sheet on the film and set the stack's height. Then r²SCAN+rVV10 relaxed its atoms for up to about eight steps at Γ, and r²SCAN at one other k-point lined up the sheet and the film's middle by the potentials at their atoms. The insulator's edges are medians over 6 cells of the glass alone, which PET-MAD quenched and r²SCAN relaxed. They are from PBE0 with 1/ε∞ of exact exchange, in one snapshot of PET-MAD's zero-point and 300 K vibrations. The sheet is cut from the 2H crystal, as r²SCAN+rVV10 relaxes that. Its edges are the free sheet's in HSE06, each moved as spin–orbit coupling moves r²SCAN's. The code is our DFT code, but for the crystal, the spin–orbit shifts and the glass's ε∞, which are VASP's.", "check_against_measurements": {"summary": "This method failed its check, against 20 barriers for holes by photoemission on MoS₂ and WS₂ of one or more layers. A change of insulator was 1.31 eV off (root mean square), where 0.5 was allowed and predicting no change gives 1.28. The values were 1.0 eV off, and the worst, one each of TiO₂ and ZnO, 2.5 eV. Three changes of channel on silica were 0.95 eV off, against 0.57. Six conduction edges by internal photoemission were from 0.4 eV too low to 1.4 eV too high. These figures are from before hydrogen was tethered to the anions in the melt. The channel's gap, which the barrier for electrons subtracts, is unchecked, as are the density, the permittivity and the bonds.", "properties": {}}, "known_limit": "Where our DFT code holds a lanthanide's 4f shell in the core, it uses pslibrary's PAW files with an added f projector. That projector was set by agreement with VASP, so a repeat in VASP isn't wholly independent.", "caveats": ["The barriers rest on the dipoles of the film's faces, which the potential and the assumed amount of hydrogen set, and the standard errors leave that out. The potential feels no long-range field, and nothing keeps a film unpolarised. So a stack's barriers are for the film's middle, between faces whose own can differ by 2 eV. An insulator that is grown on a sheet may meet it quite differently, and its screening of the sheet's gap isn't included.", "A stack has a gap if r²SCAN gives it over 0.3 eV at its one k-point. The others are averaged in, and the mean is unsound if they are the majority.", "The learned potential treated Tb as Y. DFT has Tb with its 4f shell in the core, so the edges leave out any 4f levels.", "By our own rule, a cell is partly crystallised if its cations' strongest Bragg peak is over half a perfect crystal's. Glassy ones have 0.15 to 0.4 of it, and some lie between.", "The hybrid's gaps of these glasses can miss those of real films by about 2 eV either way. Silica's is 9.9 eV against a measured 8.9 (Afanas'ev and Stesmans, 2000).", "The quick quench leaves defects in some films, such as molecules of water, or silicon with under four anions."], "against_photoemission": "This very pair wasn't compared. In the check's Hf₀.₆₄Al₀.₃₆O₁.₈₂ on multilayer MoS₂, the barrier for holes is 0.34 eV below one group's measured value. In the check's HfO₂ on multilayer MoS₂, the barrier for holes is 0.19 eV above the median of 2 series of measurements (whose values span 0.2 eV). This design may miss by another amount.", "this_stack": {"electron_barrier_ev": 3.444, "hole_barrier_ev": 0.482, "r2scan_gap_at_one_k_point_ev": 1.535}, "mean_of_all_stacks": {"electron_barrier_ev": 3.179, "hole_barrier_ev": 0.745, "percent_with_a_gap": 100.0}, "partly_crystallised": false, "strongest_bragg_peak_of_the_cations": 0.359, "closest_pair_across_without_hydrogen": {"atoms": "S–O", "angstrom": 3.15}, "hydrogens_on_no_anion": 0, "oxygens_with_two_or_more_hydrogens": 1, "quench_ps": 13.8, "structure_from_learned_potential": {"lattice_angstrom": [[11.0, 0.0, 0.0], [-5.5, 9.526, 0.0], [0.0, 0.0, 25.509]], "sites_fractional": [["Mo", 0.1634, 0.6597, 0.0622], ["S", 0.8304, 0.3257, 0.0018], ["S", 0.8324, 0.3277, 0.1231], ["Mo", 0.3299, 0.9934, 0.0628], ["S", 0.9971, 0.6609, 0.0015], ["S", 0.9966, 0.6601, 0.123], ["Mo", 0.1632, 0.1607, 0.0628], ["S", 0.8309, 0.8285, 0.002], ["S", 0.8309, 0.827, 0.1243], ["Mo", 0.3311, 0.4951, 0.0624], ["S", 0.9962, 0.1593, 0.002], ["S", 0.9977, 0.1616, 0.1242], ["Mo", 0.4978, 0.8271, 0.063], ["S", 0.164, 0.4936, 0.0013], ["S", 0.1643, 0.4944, 0.1232], ["Mo", 0.4974, 0.3283, 0.0621], ["S", 0.1636, 0.9937, 0.0018], ["S", 0.1626, 0.9937, 0.1238], ["Mo", 0.6642, 0.662, 0.0626], ["S", 0.3306, 0.328, 0.0019], ["S", 0.3311, 0.3287, 0.123], ["Mo", 0.8309, 0.9938, 0.0635], ["S", 0.4979, 0.6619, 0.0017], ["S", 0.4976, 0.661, 0.1236], ["Mo", 0.6644, 0.1599, 0.0628], ["S", 0.3312, 0.8274, 0.0018], ["S", 0.3297, 0.8253, 0.1235], ["Mo", 0.8306, 0.4938, 0.0622], ["S", 0.4971, 0.1601, 0.0018], ["S", 0.4984, 0.1629, 0.1229], ["Mo", 0.9964, 0.827, 0.0627], ["S", 0.6641, 0.4951, 0.0014], ["S", 0.6639, 0.4955, 0.1226], ["Mo", 0.9983, 0.3269, 0.0624], ["S", 0.6647, 0.9934, 0.0022], ["S", 0.6639, 0.994, 0.1242], ["Tb", 0.81, 0.6689, 0.5977], ["O", 0.5883, 0.07, 0.4947], ["O", 0.948, 0.6384, 0.7701], ["O", 0.1515, 0.4565, 0.8177], ["O", 0.2911, 0.4113, 0.3469], ["Hf", 0.8344, 0.2705, 0.3828], ["Hf", 0.7859, 0.975, 0.3095], ["Hf", 0.4046, 0.3608, 0.7323], ["O", 0.1349, 0.9063, 0.7158], ["O", 0.7106, 0.0491, 0.3869], ["Hf", 0.906, 0.0285, 0.6152], ["O", 0.8369, 0.8789, 0.7411], ["O", 0.3562, 0.0017, 0.2291], ["O", 0.5464, 0.7382, 0.5121], ["O", 0.3604, 0.8926, 0.4206], ["Hf", 0.6823, 0.4437, 0.3754], ["O", 0.005, 0.159, 0.7818], ["Tb", 0.6335, 0.0898, 0.6468], ["O", 0.1064, 0.8131, 0.3452], ["O", 0.002, 0.9115, 0.5863], ["Hf", 0.043, 0.5639, 0.8179], ["O", 0.782, 0.5662, 0.3156], ["Tb", 0.2996, 0.4688, 0.631], ["O", 0.7267, 0.3321, 0.4296], ["O", 0.956, 0.0105, 0.2684], ["Tb", 0.9099, 0.7834, 0.2953], ["O", 0.3237, 0.8342, 0.524], ["O", 0.3621, 0.3031, 0.658], ["O", 0.3443, 0.4911, 0.4606], ["Hf", 0.3315, 0.5877, 0.7657], ["O", 0.5288, 0.3606, 0.5054], ["O", 0.3775, 0.1501, 0.4334], ["O", 0.6999, 0.4236, 0.5917], ["O", 0.9735, 0.4771, 0.3623], ["Hf", 0.2428, 0.9991, 0.3839], ["Tb", 0.8965, 0.464, 0.2758], ["Hf", 0.5101, 0.9288, 0.3575], ["O", 0.2031, 0.6748, 0.7611], ["Tb", 0.0473, 0.663, 0.4152], ["O", 0.1813, 0.133, 0.3601], ["O", 0.171, 0.2158, 0.4572], ["O", 0.9636, 0.6042, 0.5584], ["O", 0.5675, 0.8787, 0.6708], ["O", 0.8993, 0.4753, 0.8866], ["Tb", 0.1349, 0.2422, 0.2891], ["O", 0.6926, 0.3485, 0.2284], ["O", 0.0668, 0.0856, 0.6689], ["O", 0.6213, 0.9938, 0.2904], ["O", 0.8746, 0.1684, 0.6554], ["O", 0.8702, 0.6055, 0.6729], ["O", 0.7479, 0.2956, 0.686], ["O", 0.5125, 0.7649, 0.7761], ["Tb", 0.984, 0.0942, 0.4078], ["O", 0.0594, 0.3874, 0.2517], ["Hf", 0.6364, 0.7831, 0.7182], ["Hf", 0.3494, 0.3302, 0.4051], ["O", 0.8569, 0.9654, 0.4764], ["O", 0.9451, 0.1903, 0.3384], ["O", 0.7067, 0.9945, 0.5775], ["O", 0.3132, 0.3773, 0.5562], ["Tb", 0.7347, 0.7543, 0.4393], ["Tb", 0.4729, 0.2868, 0.5901], ["O", 0.8355, 0.6095, 0.4275], ["O", 0.7483, 0.8183, 0.6344], ["O", 0.2167, 0.4106, 0.7167], ["Hf", 0.3939, 0.0236, 0.4892], ["O", 0.8261, 0.288, 0.5414], ["Tb", 0.0883, 0.0247, 0.5122], ["Tb", 0.4844, 0.6238, 0.3318], ["Tb", 0.2399, 0.8092, 0.2762], ["O", 0.3586, 0.6847, 0.6029], ["Tb", 0.2151, 0.9943, 0.6341], ["Hf", 0.175, 0.6708, 0.5651], ["O", 0.9309, 0.2444, 0.4504], ["O", 0.1164, 0.4665, 0.5829], ["O", 0.0299, 0.4977, 0.6859], ["O", 0.5403, 0.5822, 0.5954], ["Tb", 0.7605, 0.4485, 0.5039], ["Tb", 0.9743, 0.2998, 0.7258], ["O", 0.4837, 0.3157, 0.3481], ["O", 0.5945, 0.404, 0.7499], ["O", 0.167, 0.7756, 0.6311], ["O", 0.1469, 0.5864, 0.4804], ["Hf", 0.0412, 0.0152, 0.74], ["O", 0.4491, 0.0999, 0.6317], ["Tb", 0.8939, 0.4126, 0.6146], ["O", 0.5607, 0.5292, 0.4052], ["O", 0.3717, 0.7431, 0.3177], ["Hf", 0.7854, 0.4549, 0.7328], ["O", 0.7123, 0.2918, 0.327], ["Tb", 0.3782, 0.7167, 0.4608], ["O", 0.1213, 0.9013, 0.4493], ["Tb", 0.1289, 0.3677, 0.5053], ["O", 0.1278, 0.7015, 0.8759], ["O", 0.3783, 0.4495, 0.8024], ["O", 0.6863, 0.7671, 0.2918], ["O", 0.5386, 0.7715, 0.3967], ["O", 0.9897, 0.15, 0.5515], ["O", 0.3259, 0.2493, 0.2499], ["O", 0.7213, 0.6366, 0.5154], ["Hf", 0.183, 0.2866, 0.8211], ["Tb", 0.5039, 0.2034, 0.2777], ["Hf", 0.0798, 0.699, 0.704], ["O", 0.2953, 0.0789, 0.5465], ["O", 0.8625, 0.8885, 0.3691], ["O", 0.3858, 0.0095, 0.329], ["Hf", 0.7836, 0.1094, 0.5074], ["O", 0.2492, 0.1836, 0.769], ["Hf", 0.5642, 0.7798, 0.5921], ["O", 0.1657, 0.2103, 0.8903], ["O", 0.4764, 0.5788, 0.7061], ["O", 0.8769, 0.3795, 0.7838], ["Hf", 0.494, 0.5192, 0.5165], ["O", 0.0225, 0.6853, 0.2516], ["H", 0.0898, 0.4141, 0.216], ["H", 0.3513, 0.0014, 0.1915], ["H", 0.3027, 0.2088, 0.2153], ["H", 0.6834, 0.3874, 0.1958], ["H", 0.2092, 0.7932, 0.8751], ["H", 0.9352, 0.5309, 0.9183], ["H", 0.8293, 0.3807, 0.8952], ["H", 0.2207, 0.2299, 0.9216]]}, "structure_after_r2scan": {"lattice_angstrom": [[11.0, 0.0, 0.0], [-5.5, 9.526, 0.0], [0.0, 0.0, 25.509]], "sites_fractional": [["Mo", 0.1666, 0.6629, 0.0598], ["S", 0.8333, 0.3282, 0.9994], ["S", 0.8357, 0.3298, 0.1215], ["Mo", 0.3336, 0.9964, 0.0603], ["S", 0.9997, 0.6626, 0.9989], ["S", 0.0003, 0.6627, 0.1213], ["Mo", 0.1667, 0.1631, 0.06], ["S", 0.8337, 0.8307, 0.9991], ["S", 0.8339, 0.8294, 0.1219], ["Mo", 0.3345, 0.4976, 0.0598], ["S", 0.9995, 0.1621, 0.9991], ["S", 0.0016, 0.1638, 0.122], ["Mo", 0.5006, 0.83, 0.0605], ["S", 0.1672, 0.4964, 0.9984], ["S", 0.1679, 0.4971, 0.121], ["Mo", 0.501, 0.3298, 0.0601], ["S", 0.1669, 0.996, 0.9989], ["S", 0.1658, 0.9964, 0.1212], ["Mo", 0.6673, 0.664, 0.0602], ["S", 0.3349, 0.3304, 0.9992], ["S", 0.334, 0.3307, 0.1208], ["Mo", 0.834, 0.9967, 0.0609], ["S", 0.5012, 0.6645, 0.9988], ["S", 0.5004, 0.6632, 0.1216], ["Mo", 0.6672, 0.1626, 0.0608], ["S", 0.334, 0.8301, 0.999], ["S", 0.3327, 0.8285, 0.1214], ["Mo", 0.8341, 0.4962, 0.0603], ["S", 0.5008, 0.1626, 0.9992], ["S", 0.5008, 0.1639, 0.1214], ["Mo", 0.9997, 0.8291, 0.0602], ["S", 0.6676, 0.4969, 0.9989], ["S", 0.6673, 0.4974, 0.1209], ["Mo", 0.0012, 0.3294, 0.0601], ["S", 0.6676, 0.9966, 0.9995], ["S", 0.667, 0.9962, 0.1223], ["Tb", 0.8095, 0.6661, 0.5991], ["O", 0.5905, 0.0722, 0.4972], ["O", 0.9503, 0.6376, 0.7705], ["O", 0.1532, 0.4574, 0.8219], ["O", 0.2884, 0.4073, 0.3487], ["Hf", 0.832, 0.267, 0.3833], ["Hf", 0.7855, 0.9732, 0.309], ["Hf", 0.3982, 0.3568, 0.7334], ["O", 0.132, 0.9022, 0.7176], ["O", 0.7089, 0.0461, 0.3866], ["Hf", 0.9042, 0.0265, 0.616], ["O", 0.8337, 0.8741, 0.7443], ["O", 0.3497, 0.0007, 0.2272], ["O", 0.5453, 0.737, 0.514], ["O", 0.3621, 0.895, 0.421], ["Hf", 0.6804, 0.4405, 0.3753], ["O", 0.003, 0.1571, 0.7834], ["Tb", 0.6352, 0.093, 0.6465], ["O", 0.1069, 0.8107, 0.3447], ["O", 0.0013, 0.9124, 0.588], ["Hf", 0.046, 0.5654, 0.8188], ["O", 0.7785, 0.5616, 0.315], ["Tb", 0.2924, 0.469, 0.6333], ["O", 0.7239, 0.3284, 0.4296], ["O", 0.9564, 0.0098, 0.2678], ["Tb", 0.909, 0.7812, 0.2959], ["O", 0.3223, 0.8355, 0.5237], ["O", 0.3532, 0.2977, 0.6595], ["O", 0.3458, 0.4915, 0.4617], ["Hf", 0.3346, 0.5862, 0.7694], ["O", 0.5263, 0.3598, 0.5051], ["O", 0.3746, 0.1479, 0.4341], ["O", 0.6986, 0.4185, 0.5929], ["O", 0.9701, 0.4742, 0.3624], ["Hf", 0.2429, 0.9971, 0.3841], ["Tb", 0.8958, 0.4593, 0.2762], ["Hf", 0.5094, 0.9258, 0.3575], ["O", 0.2053, 0.6741, 0.7635], ["Tb", 0.0456, 0.6618, 0.4156], ["O", 0.1802, 0.1286, 0.3592], ["O", 0.172, 0.2157, 0.4578], ["O", 0.9636, 0.6053, 0.5592], ["O", 0.5698, 0.8831, 0.6734], ["O", 0.8836, 0.4837, 0.8834], ["Tb", 0.136, 0.2413, 0.2898], ["O", 0.6931, 0.3452, 0.2264], ["O", 0.0585, 0.0807, 0.6724], ["O", 0.619, 0.9906, 0.2898], ["O", 0.8806, 0.1781, 0.652], ["O", 0.8743, 0.5948, 0.6735], ["O", 0.7565, 0.2961, 0.6904], ["O", 0.5153, 0.7634, 0.7797], ["Tb", 0.9843, 0.0907, 0.4076], ["O", 0.0597, 0.3858, 0.2504], ["Hf", 0.635, 0.7829, 0.7199], ["Hf", 0.3502, 0.3284, 0.4066], ["O", 0.8546, 0.9643, 0.4767], ["O", 0.9435, 0.1883, 0.3382], ["O", 0.7066, 0.9917, 0.5786], ["O", 0.3112, 0.3772, 0.558], ["Tb", 0.7323, 0.7512, 0.4398], ["Tb", 0.4692, 0.2875, 0.5914], ["O", 0.8316, 0.6057, 0.4277], ["O", 0.747, 0.8166, 0.637], ["O", 0.218, 0.4025, 0.7223], ["Hf", 0.3973, 0.0263, 0.4902], ["O", 0.8332, 0.29, 0.5411], ["Tb", 0.0897, 0.0251, 0.5128], ["Tb", 0.483, 0.6193, 0.332], ["Tb", 0.2392, 0.8075, 0.2765], ["O", 0.3591, 0.6884, 0.6044], ["Tb", 0.213, 0.9967, 0.6367], ["Hf", 0.1745, 0.6729, 0.5655], ["O", 0.9291, 0.241, 0.45], ["O", 0.1186, 0.4699, 0.5823], ["O", 0.0514, 0.5012, 0.6843], ["O", 0.5387, 0.5801, 0.5977], ["Tb", 0.7597, 0.4456, 0.5047], ["Tb", 0.9728, 0.2974, 0.7261], ["O", 0.4811, 0.3107, 0.3484], ["O", 0.5919, 0.4044, 0.7492], ["O", 0.1663, 0.7775, 0.6316], ["O", 0.1457, 0.5866, 0.4807], ["Hf", 0.0381, 0.0104, 0.743], ["O", 0.4486, 0.1023, 0.6337], ["Tb", 0.8975, 0.4114, 0.6158], ["O", 0.5582, 0.5262, 0.4043], ["O", 0.3699, 0.7392, 0.3181], ["Hf", 0.7841, 0.4543, 0.7354], ["O", 0.7099, 0.2883, 0.3269], ["Tb", 0.378, 0.7162, 0.4615], ["O", 0.1142, 0.8995, 0.4477], ["Tb", 0.1263, 0.3673, 0.5056], ["O", 0.124, 0.6988, 0.8798], ["O", 0.379, 0.4462, 0.8054], ["O", 0.6857, 0.7655, 0.2909], ["O", 0.539, 0.7697, 0.3968], ["O", 0.988, 0.1473, 0.5517], ["O", 0.3362, 0.2625, 0.2493], ["O", 0.7192, 0.6338, 0.517], ["Hf", 0.1812, 0.2854, 0.8219], ["Tb", 0.5028, 0.2014, 0.2781], ["Hf", 0.0829, 0.6956, 0.7042], ["O", 0.2973, 0.0792, 0.5475], ["O", 0.8597, 0.884, 0.3687], ["O", 0.385, 0.0061, 0.3288], ["Hf", 0.7868, 0.1083, 0.5085], ["O", 0.2472, 0.1799, 0.7711], ["Hf", 0.5634, 0.7775, 0.5938], ["O", 0.1639, 0.2058, 0.8916], ["O", 0.4721, 0.5795, 0.7077], ["O", 0.8816, 0.3821, 0.7856], ["Hf", 0.4912, 0.5175, 0.5183], ["O", 0.0209, 0.6809, 0.2506], ["H", 0.0951, 0.4186, 0.2156], ["H", 0.3059, 0.0135, 0.1967], ["H", 0.3238, 0.2461, 0.2121], ["H", 0.6816, 0.3955, 0.1977], ["H", 0.2062, 0.7901, 0.878], ["H", 0.9172, 0.5361, 0.9158], ["H", 0.8144, 0.3874, 0.8904], ["H", 0.2329, 0.2222, 0.9178]]}, "definitions": "The barrier for holes is the channel's valence edge less the insulator's, and that for electrons is the insulator's conduction edge less the channel's. By our own rule, the glass's valence edge passes over one filled level for every 20 anions, which in oxides usually puts it 0.2 to 0.7 eV under the highest, and with nitrogen can put it further. Its conduction edge passes over up to as many empty levels that are spread over fewer than ten atoms.", "run_times": ["r²SCAN and HSE06 on the channel in our DFT code, 2 runs (3 to 12 atoms): 8 to 30 s each on 16 vCPUs (AMD EPYC, Intel Xeon).", "melt, quench and vibrations of the glass with PET-MAD, 6 runs (99 atoms): 1,661 to 1,949 s each on 4 vCPUs (AMD EPYC).", "r²SCAN relaxation of the glass in our DFT code, 6 runs (99 atoms): 117 to 983 s each on 16 vCPUs (AMD EPYC, Intel Xeon).", "levels of the glass in our DFT code, once with HSE06 and twice with dielectric-dependent PBE0, 6 runs (99 atoms): 325 to 671 s each on 16 vCPUs (AMD EPYC, Intel Xeon).", "melt and quench of the film with PET-MAD, 16 runs (122 atoms): 697 to 2,411 s each on 4 vCPUs (AMD EPYC, Intel Xeon).", "relaxation of the sheet on the film with PET-MAD and D3, 16 runs (158 atoms): 283 to 1,664 s each on 4 vCPUs (AMD EPYC, Intel Xeon).", "r²SCAN+rVV10 relaxation of the stack in our DFT code, 16 runs (158 atoms): 76 to 209 s each on 16 vCPUs (AMD EPYC)."]}